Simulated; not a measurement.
{"formula": "Cr4GeTe8", "space_group": "F-43m", "property": "surface energy and work function", "of": {"face": "(1 1 1)", "terminations": ["half a plane of Cr, with Ge at 0.96 Å beneath it as cut", "half a plane of Cr, with 3 Te at 1.52 Å beneath it as cut"]}, "method": {"name": "r²SCAN+rVV10 on a slab", "program": "dft", "known_error": "In our r²SCAN tests on four faces of Fe and Ni, work functions were 0.25 to 1.0 eV too low, and Fe's mean surface energy matched measurement; other magnets' are untested."}, "notes": ["The slab was started in the crystal's magnetic order, and no other was tried at the face.", "The surface stress is rough: in our test on one face of a metal, it went from 0.8 to 1.9 N/m with the mesh and the thickness.", "The moments are sizes, for each element's outermost atoms, however deep those lie. Each is within a sphere whose radius is about 0.4 of its atom's shortest bond, so a change in that bond at the face changes the value by that alone.", "The cut leaves half of one plane on each side, and a face that ends in a whole plane can have very different values.", "The cut breaks 5.4 Cr–Te (2.68 to 2.79 Å) and 1.8 Ge–Te (2.68 Å) bonds per nm², for the two new faces together.", "The slab's two sides differ, so its energy and stress are their means, and any pair of numbers is in the order of the terminations.", "The slab is bare and stoichiometric. A learned potential (PET-OMat) chose its cut and starting positions, from which r²SCAN+rVV10 relaxed it, with its middle held. A reconstruction may have been missed, and no other thickness was tried.", "The values leave out spin–orbit coupling.", "The remaining notes are on the crystal's structure and ground state.", "r²SCAN+rVV10 can give a metal moments that are too large, or that the real one lacks, and can choose the wrong order."], "values": {"mean_surface_energy_J_per_m2": 0.59, "work_function_eV": [4.62, 4.9], "mean_tensile_surface_stress_averaged_over_directions_N_per_m": 0.2, "outer_atoms_move_out_from_slab_middle_A": [{"Cr": -0.66}, {"Cr": -0.48}], "moment_within_spheres_of_topmost_atoms_μB": [{"Cr": 3.68}, {"Cr": 3.45}], "their_moment_within_spheres_in_the_crystal_μB": [{"Cr": 3.1}, {"Cr": 3.1}]}, "structure": {"cell": {"a": 11.289}, "sites": [["Cr", "16e", 0.3823, 0.3823, 0.3823], ["Ge", "4a", 0, 0, 0], ["Te", "16e", 0.1371, 0.1371, 0.1371], ["Te", "16e", 0.6199, 0.6199, 0.6199]], "relaxed_in": "r²SCAN+rVV10", "starting_structure": "a calculated one, made by putting other elements into a structure from the Materials Project or the Crystallography Open Database and relaxing it with the learned potential PET-OMat", "slab": {"atoms": 52, "thickness_A": 13.0, "surface_cell": {"a": 7.98, "b": 13.83, "gamma": 90.0}}}, "ground_state": {"method": "r²SCAN+rVV10", "program": "dft", "energy_above_hull_meV_per_atom": 39, "magnetic_order": "ferromagnetic"}, "notes_on_the_results": {"notes": ["Relaxing forms new Te–Te bonds of 2.83 Å.", "Another cut of this face gives 0.46 J/m², as the mean of its two sides.", "The remaining notes are on the crystal's structure and ground state.", "The crystal's relaxation began in space group Imm2 with 13 atoms in the primitive cell, and ended within 0.03 Å of the higher symmetry of space group F-43m.", "Spin–orbit coupling takes the ground state's density of states at the Fermi level from 0.27 to 0.20 per eV per atom."]}, "run_times": {"this_property": ["The learned potential PET-OMat, first guess at the structure, which DFT may not use (13 atoms): 7 s on 4 vCPUs (AMD EPYC).", "The learned potential PET-OMat, screening and relaxations of candidate slabs, 3 runs (at most 96 atoms): from 75 s (1 face) to 1.8 min (7 faces) on 16 vCPUs (AMD EPYC), summing to 4.4 min.", "r²SCAN+rVV10 relaxation in a fixed cell, 5 runs (spin-polarised, cell with vacuum): from 69 s (26 atoms, 25 k-points, 5 steps) to 38 min (52 atoms, 15 k-points, 21 steps) on 16 vCPUs, summing to 51 min.", "r²SCAN+rVV10 single point, 9 runs (spin-polarised): from 64 s (13 atoms, 490 k-points) to 13 min (26 atoms, 280 k-points) on 16 vCPUs, summing to 38 min.", "Together these used 25 vCPU-hours.", "These runs were for 5 cuts of its faces together."]}}